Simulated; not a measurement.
{"formula": "Y3RuO7", "space_group": "C222_1", "property": "Bader charges", "method": {"name": "r²SCAN, with Bader's analysis of the density", "program": "our DFT code", "known_error": "In our tests on over 100 crystals, our DFT code's and VASP's mean charges of an element differed by 0.01 e in the median, and by about 0.3 e at most, in perchlorates, where our DFT code's match a calculation with all the electrons."}, "notes": ["Sites are numbered by element in the order of the structure's list, and are given only where an element's atoms differ by 0.05 e or more.", "A Bader charge is not an oxidation state: in a salt it's usually smaller, and in an alloy it also counts how the atoms share the space.", "Our own script averages the atoms' charges, and gives any maximum of the density on a bond between two like atoms of a non-metal or metalloid to those atoms.", "The remaining notes are on the crystal's structure and ground state.", "r²SCAN can choose the wrong magnetic order, or give one to a crystal that really has none."], "caution": "The crystal's structure or ground state is in some doubt; see the notes after the results.", "structure": {"cell": {"a": 7.414, "b": 10.412, "c": 7.361}, "sites": [["Y", "4a", 0.0211, 0, 0], ["Y", "8c", 0.2329, 0.2682, 0.7542], ["Ru", "4a", 0.5002, 0, 0], ["O", "4b", 0, 0.1301, 0.25], ["O", "4b", 0, 0.5664, 0.25], ["O", "4b", 0, 0.8622, 0.25], ["O", "8c", 0.187, 0.3752, 0.0341], ["O", "8c", 0.2, 0.3773, 0.4739]], "relaxed_in": "r²SCAN", "starting_structure": "a calculated one from the Alexandria database"}, "values": {"mean_charges_e": {"Y": 2.25, "Ru": 2.18, "O": -1.28}, "charges_of_unlike_sites_e": {"O1": -1.47, "O2": -1.13, "O3": -1.44, "O4": -1.2, "O5": -1.25}, "mean_basin_volumes_Å3": {"Y": 12.3, "Ru": 10.0, "O": 13.6}}, "ground_state": {"method": "r²SCAN", "program": "our DFT code", "energy_above_hull_meV_per_atom": 0, "magnetic_order": "antiferromagnetic"}, "notes_on_the_results": {"notes": ["The remaining notes are on the crystal's structure and ground state.", "Without a U, the gap in r²SCAN of a compound with moments on an open d shell can be several times too narrow.", "The ground state leaves out spin–orbit coupling, which is strong on Ru, and can change or remove the moments, and with them the order and any gap."]}, "run_times": {"this_property": ["Our DFT code, r²SCAN single point with Bader charges (22 atoms, 128 k-points, spin-polarised): 75 s on 16 vCPUs (AMD EPYC)."]}}